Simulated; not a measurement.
{"formula": "VPdCu", "space_group": "P4/nmm", "property": "electric field gradients and quadrupole couplings", "method": {"name": "r²SCAN", "program": "our DFT code", "known_error": "In our tests on 74 crystals, none a known magnet or with a U, 83 quadrupole couplings lay typically 10% from the measured ones, but small ones can be far off, and in four salts with nearly degenerate d orbitals Fe's Mössbauer splittings were mostly 1.6 to 3 times too large."}, "notes": ["The gradients are for atoms at rest. Vzz is the tensor's principal value of largest size. A coupling is the size of eQVzz/h, for the isotope's tabulated quadrupole moment Q (Stone, IAEA, INDC(NDS)-0833, 2021).", "The gradient at Pd is what is left of large parts that cancel. In our repeats of gradients over 0.3 × 10²¹ V/m² that passed our other checks, our DFT code's and VASP's sizes differed by over a quarter at 3 of 36 sites of Pd and 12 of 55 of Pt.", "The gradients are those of the magnetic state, whose order, uneven filling of the orbitals or slight distortion can give a site a gradient or an asymmetry that the structure's symmetry forbids. Where it makes a site's atoms differ, the largest is given. An NQR line leaves out the hyperfine field of that order, which would split it.", "The remaining notes are on the crystal's structure and ground state.", "r²SCAN can give a metal moments that are too large, or that the real one lacks, and can choose the wrong order."], "caution": "Some of these results are doubtful; see the notes after them.", "values": {"sites": {"V": {"Vzz_1e21_V_per_m2": 2.13, "asymmetry": 0.0, "isotope": "51V", "quadrupole_coupling_size_MHz": 2.68, "highest_NQR_line_MHz": 0.574}, "Pd": {"Vzz_1e21_V_per_m2": -7.47, "asymmetry": 0.0, "isotope": "105Pd", "quadrupole_coupling_size_MHz": 119, "highest_NQR_line_MHz": 35.8}, "Cu": {"Vzz_1e21_V_per_m2": -0.03}}}, "structure": {"origin_choice": 2, "cell": {"a": 3.008, "c": 8.812}, "sites": [["V", "2c", 0.25, 0.25, 0.0821], ["Pd", "2c", 0.25, 0.25, 0.7462], ["Cu", "2c", 0.25, 0.25, 0.4312]], "relaxed_in": "r²SCAN", "starting_structure": "a calculated one from the Alexandria database"}, "ground_state": {"method": "r²SCAN", "program": "our DFT code", "energy_above_hull_meV_per_atom": 43, "magnetic_order": "ferromagnetic", "kind_of_order_is_decided_in_this_method": false}, "notes_on_the_results": {"notes": ["At Cu, a coarser mesh of k-points changes the gradient by 17%.", "By Löwdin's projections, Cu's d orbitals hold 9.79 electrons, and dxy + dx²−y² − (dxz + dyz)/2 − dz² is +0.01, with z along the axis of Vzz. These counts move charge from anions to cations, so they compare only between sites with like neighbours, and to about 0.03 electron. A positive imbalance makes Vzz more positive, but uneven p orbitals, which aren't counted, often outweigh it.", "At V and Pd, a coarser mesh of k-points may change the gradient by up to a quarter, or by 0.04 × 10²¹ V/m² where it is small.", "At Cu the asymmetry comes out as 0.00, with Vzz along c, and 63Cu's coupling and highest NQR line as 0.174 and 0.087 MHz. Only Vzz is given as a value, and it shows only that the gradient is near zero, since in a metal so small a one may be mostly the k-mesh's noise.", "The remaining notes are on the crystal's structure and ground state.", "The magnetic order is undecided, since the lowest states are too close to rank with confidence."]}, "run_times": {"this_property": ["Our DFT code, r²SCAN single point with electric field gradients, 2 runs (6 atoms, spin-polarised): 30 s (2,250 k-points) and 45 s (4,800 k-points) on 16 vCPUs (AMD EPYC).", "Our DFT code, r²SCAN single point (6 atoms, 1,024 k-points, spin-polarised): 71 s on 4 vCPUs (AMD EPYC).", "Together these used 25 vCPU-minutes."]}}